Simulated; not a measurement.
{"formula": "NaTlMoCl6", "space_group": "P-31c", "property": "relaxed structure and formation energy", "method": {"name": "r²SCAN+U+rVV10 (U = 2.7 eV on Mo)", "program": "our DFT code", "known_error": "On oxides and halides with a U in our tests, it missed measured formation enthalpies by 0.03 eV per atom and volumes by 2% on average. Its competing phases and elements may have used any of our builds. Put on one zero, their energies agreed within 0.13 meV per atom in nine of ten, but about one magnetic run in fifty ended in another state."}, "notes": ["A learned potential took the relaxation's first steps, and DFT finished it. No distortion of lower symmetry was looked for, except any that an order of spins or orbitals brings, so the crystal may be unstable against one.", "The values with spin–orbit coupling rest on a further run, with no atom moved and the spins started along c. All the others leave it out. In our tests on six compounds, our DFT code and VASP differed by 0.01 eV per atom on average in the coupling's effect on the formation energy.", "The hull is built from a list of measured and predicted phases of these elements, in the same method. Most of those were relaxed by a learned potential and then loosely by DFT, which in a few left the potential's cell as it was.", "The energies of the metals with a U, and of O₂, F₂ and Cl₂, each have a shift that is fitted to measured formation enthalpies.", "The formation energy is relative to bcc Na, hcp Tl, Mo's fitted energy and Cl₂'s fitted energy.", "Our list of phases has no other structure of this formula, so none was compared.", "r²SCAN+U+rVV10 can choose the wrong magnetic order, or give one to a crystal that really has none."], "caution": "Some of these results are doubtful; see the notes after them.", "structure": {"cell": {"a": 6.83, "c": 12.947}, "sites": [["Na", "2c", "1/3", "2/3", 0.25], ["Tl", "2b", 0, 0, 0], ["Mo", "2d", "2/3", "1/3", 0.25], ["Cl", "12i", 0.0403, 0.3877, 0.6423]], "relaxed_in": "r²SCAN+U+rVV10 (U = 2.7 eV on Mo)", "before_relaxation": {"source": "a calculated one from the Alexandria database", "space_group": "P-31c", "cell": {"a": 6.977, "c": 13.133}, "sites": [["Na", "2c", "1/3", "2/3", 0.25], ["Tl", "2b", 0, 0, 0], ["Mo", "2d", "2/3", "1/3", 0.25], ["Cl", "12i", 0.0453, 0.3941, 0.6437]]}}, "values": {"formation_energy_eV_per_atom": -1.307, "energy_above_hull_meV_per_atom": 73, "band_gap_eV": 1.0, "gap_is_direct": false, "least_direct_gap_eV": 1.03, "density_g_per_cm3": 3.4, "volume_Å3_per_atom": 29.06, "magnetic_order": "antiferromagnetic", "kind_of_order_is_decided_in_this_method": true, "net_moment_μB_per_formula_unit": 0.0, "formation_energy_with_spin_orbit_eV_per_atom": -1.286, "band_gap_with_spin_orbit_eV": 0.97, "dimensions_of_bonding": 3, "is_polar": false, "nearest_neighbours_Å": {"Mo–Cl": 2.4, "Na–Cl": 2.77, "Tl–Cl": 3.12}, "neighbours": {"Na": "6 Cl at 2.77 Å [NaCl₆ octahedron, angles 74 to 97°]", "Tl": "6 Cl at 3.12 Å [TlCl₆ octahedron]", "Mo": "6 Cl at 2.40 Å [MoCl₆ octahedron]", "Cl": "1 Mo at 2.40 Å, 1 Na at 2.77 Å and 1 Tl at 3.12 Å"}, "shortest_distances_of_other_pairs_Å": {"Na–Mo": 3.94}, "lowest_mixture_of_other_formulas": [{"formula": "Na3MoCl6", "space_group": "P-31c", "share_of_atoms": 0.37, "formation_energy_eV_per_atom": -1.78, "structure_is_from": "the Materials Project"}, {"formula": "Tl2MoCl6", "space_group": "Fm-3m", "share_of_atoms": 0.333, "formation_energy_eV_per_atom": -1.191, "structure_is_from": "the Materials Project"}, {"formula": "TlMoCl6", "space_group": "R3", "share_of_atoms": 0.296, "formation_energy_eV_per_atom": -1.094, "structure_is_from": "our own calculations"}], "energy_above_that_mixture_meV_per_atom": 73}, "notes_on_the_results": {"notes": ["Through its 6 Cl, Na shares edges with 3 Mo, and corners with 6 Tl. Through its 6 Cl, Tl shares corners with 6 Na and 6 Mo. Through its 6 Cl, Mo shares edges with 3 Na, and corners with 6 Tl.", "Occupations of the d shells' natural orbitals, out of 1 for each spin, with U = 2.7 eV on Mo: Mo, majority 0.98 × 2, 0.43 × 2, 0.29 and minority 0.38 × 2, 0.19, 0.15 × 2.", "The electrons with a U may settle in several states, and this is the lowest that a search found in this cell.", "The band gap is indirect, from K to Γ. The least direct gap lies at Γ.", "The gap in r²SCAN+U+rVV10 may be too narrow, but a U on Mo or W can also open a gap in a crystal that is really a metal."]}, "run_times": {"relaxation_and_ground_state": ["The learned potential PET-MAD, first guess at the structure, which DFT may not use (18 atoms): 12 s on 4 vCPUs (AMD EPYC).", "Our DFT code, r²SCAN+U+rVV10 single point, 2 runs (18 atoms): 33 s (48 k-points, light settings) and 62 s (32 k-points, spin-polarised) on 4 vCPUs (Intel Xeon).", "Our DFT code, r²SCAN+U+rVV10 search for the lowest filling of the orbitals, 2 runs (18 atoms, 12 k-points, spin-polarised, light settings): 24 s to 5.2 min each on 4 vCPUs (Intel Xeon).", "Our DFT code, r²SCAN+U+rVV10 single point, 3 runs (18 atoms, spin-polarised): from 13 s (12 k-points, light settings) to 24 s (32 k-points) on 4 vCPUs (Intel Xeon), summing to 52 s.", "Our DFT code, r²SCAN+U+rVV10 single point, 9 runs (spin-polarised): from 8 s (18 atoms, 48 k-points, light settings) to 64 s (36 atoms, 48 k-points, light settings) on 16 vCPUs (Intel Xeon), summing to 3.1 min.", "Our DFT code, r²SCAN+U+rVV10 relaxation, 4 runs (18 atoms, spin-polarised): from 11 s (48 k-points, 2 steps) to 23 s (32 k-points, 7 steps) on 16 vCPUs (Intel Xeon), summing to 66 s.", "Our DFT code, r²SCAN+U+rVV10 single point with band energies, 3 runs (18 atoms, spin-polarised): from 12 s (18 k-points, bands at 9 k-points) to 24 s (75 k-points, bands at 25 k-points) on 16 vCPUs (Intel Xeon), summing to 52 s.", "Our DFT code, r²SCAN+U+rVV10+SOC single point with band energies (18 atoms, 18 k-points, bands at 9 k-points): 29 s on 16 vCPUs (Intel Xeon).", "Together these used 2.0 vCPU-hours."]}}